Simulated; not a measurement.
{"formula": "Li2ZnGe", "space_group": "F-43m", "property": "relaxed structure and ground state", "method": {"name": "r²SCANh", "program": "dft", "in_general": "The crystal is relaxed with density functional theory in a plane-wave PAW code, using r²SCANh, a hybrid of r²SCAN with a tenth of exact exchange, with spin. DFT starts from a learned potential's guess (PET-MAD or PET-OMat) where that lies near the starting structure, and from the starting structure too where the guess goes far. A few collinear magnetic orders are tried wherever a moment survives, and the relaxation keeps the starting symmetry unless such an order lowers it. All this is at 0 K, for perfectly ordered crystals, without zero-point energy, spin–orbit coupling, a Hubbard U or long-range dispersion forces. Here r²SCAN relaxes each crystal first and searches its magnetic orders. r²SCANh then relaxes it again on a coarser k-mesh, and its energy is corrected to the usual mesh by the change that r²SCAN shows between the two. That leaves an error of about 2 meV per atom in an insulator, and up to 20 in a metal. Where both functionals give a crystal no moments and a gap of over 0.15 eV, and r²SCAN shows that the coarser mesh displaces its structure, that is corrected in the same way."}, "values": {"volume_Å3_per_atom": 14.11, "density_g_per_cm3": 4.47, "formation_energy_eV_per_atom": -0.375, "band_gap_eV": 0.62, "least_direct_gap_eV": 1.45, "magnetic_order": "none"}, "structure": {"cell": {"a": 6.089}, "sites": [["Li", "4a", 0, 0, 0], ["Li", "4c", 0.25, 0.25, 0.25], ["Zn", "4b", 0.5, 0.5, 0.5], ["Ge", "4d", 0.75, 0.75, 0.75]], "relaxed_in": "r²SCANh", "starting_structure": "a measured one from the Crystallography Open Database", "before_relaxation": {"space_group": "F-43m", "cell": {"a": 6.114}, "sites": [["Li", "4a", 0, 0, 0], ["Li", "4c", 0.25, 0.25, 0.25], ["Zn", "4b", 0.5, 0.5, 0.5], ["Ge", "4d", 0.75, 0.75, 0.75]]}}, "measured": ["Measured at an unlisted temperature: a = 6.114 Å (Solid State Sciences 8, 208, 2006; COD 1528672). The relaxed volume is 1.2% smaller."], "notes_on_the_results": {"notes": ["Relaxed Li₂ZnGe: space group F-43m, 4 atoms in the primitive cell, 14.11 Å³ per atom, 4.47 g/cm³", "Neighbours: Li1 has 4 Li at 2.64 Å, 4 Ge at 2.64 Å and 6 Zn at 3.04 Å. Li2 has 4 Zn at 2.64 Å, 4 Li at 2.64 Å and 6 Ge at 3.04 Å. Zn has 10 Li (4 at 2.64 and 6 at 3.04 Å) and 4 Ge at 2.64 Å. Ge has 10 Li (4 at 2.64 and 6 at 3.04 Å) and 4 Zn at 2.64 Å.", "Formation energy: −0.375 eV per atom, from bcc Li (space group Im-3m), hcp Zn (space group P6_3/mmc) and Ge (space group Fd-3m).", "Magnetism: no moments.", "r²SCAN had relaxed the crystal to 14.18 Å³ per atom.", "Band gap (r²SCANh): 0.62 eV, indirect, from Γ to X. The least direct gap is 1.45 eV, at Γ. On this structure r²SCAN's gap is 0.29 eV, and its least direct gap is 1.01 eV."]}, "run_times": {"this_calculation": ["r²SCAN single point, 7 runs (4 atoms): from 2 s (6×6×6 k-mesh, light settings) to 3 s (5×5×5 k-mesh) on 4 vCPUs (AMD EPYC), summing to 20 s.", "r²SCAN relaxation (4 atoms, 7×7×7 k-mesh, 4 steps): 3 s on 4 vCPUs (AMD EPYC).", "r²SCANh relaxation (4 atoms, 5×5×5 k-mesh, 4 steps): 8 s on 16 vCPUs (AMD EPYC).", "r²SCAN single point with band energies, 2 runs (4 atoms, 7×7×7 k-mesh): 3 s (bands at 83 k-points) and 3 s (bands at 12 k-points) on 4 vCPUs (AMD EPYC).", "r²SCANh single point (4 atoms, 7×7×7 k-mesh): 15 s on 16 vCPUs (AMD EPYC).", "r²SCANh single point with band energies (4 atoms, 7×7×7 k-mesh, bands at 3 k-points): 10 s on 16 vCPUs (AMD EPYC).", "Together these used 11 vCPU-minutes."]}}